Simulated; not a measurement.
{"formula": "CeYAsO2", "space_group": "I4mm", "property": "relaxed structure and formation energy", "method": {"name": "r²SCAN", "program": "dft", "known_error": "On oxides and halides in our tests, it missed measured formation enthalpies by 0.07 eV per atom and volumes by 1% on average. Its competing phases and elements may have used any of our builds. Put on one zero, their energies agreed within 0.13 meV per atom in nine of ten, but about one magnetic run in fifty ended in another state."}, "notes": ["A learned potential took the relaxation's first steps, and DFT finished it. No distortion of lower symmetry was looked for, except any that an order of spins or orbitals brings, so the crystal may be unstable against one.", "The hull is built from a list of measured and predicted phases of these elements, in the same method. Most of those were relaxed by a learned potential and then loosely by DFT, which in a few left the potential's cell as it was.", "In our tests the cohesive energies of 22 transition metals missed by 0.4 eV per atom on average, and a compound carries its elements' errors in proportion.", "Our list of phases has no other structure of this formula, so none was compared."], "caution": "Some of these results are doubtful; see the notes after them.", "structure": {"cell": {"a": 3.824, "c": 12.193}, "sites": [["Ce", "2a", 0, 0, 0], ["Y", "2a", 0, 0, 0.3023], ["As", "2a", 0, 0, 0.6466], ["O", "4b", 0, 0.5, 0.3991]], "relaxed_in": "r²SCAN", "before_relaxation": {"source": "a calculated one from the Alexandria database", "space_group": "I4mm", "cell": {"a": 3.848, "c": 12.271}, "sites": [["Ce", "2a", 0, 0, 0], ["Y", "2a", 0, 0, 0.3027], ["As", "2a", 0, 0, 0.648], ["O", "4b", 0, 0.5, 0.4004]]}}, "values": {"formation_energy_eV_per_atom": -2.979, "energy_above_hull_meV_per_atom": 55, "cohesive_energy_eV_per_atom": 6.31, "band_gap_eV": 0.31, "gap_is_direct": false, "least_direct_gap_eV": 0.37, "density_g_per_cm3": 6.26, "volume_Å3_per_atom": 17.83, "magnetic_order": "none", "dimensions_of_bonding": 3, "is_polar": true, "nearest_neighbours_Å": {"Y–O": 2.25, "Ce–O": 2.27, "Ce–As": 3.24}, "neighbours": {"Ce": "4 O at 2.27 Å, 4 As at 3.24 Å and 5 Y (4 at 3.62 and 1 at 3.69 Å) [CeO₄As₄ square antiprism]", "Y": "4 O at 2.25 Å, 4 As at 3.30 Å and 5 Ce (4 at 3.62 and 1 at 3.69 Å) [YO₄As₄ square antiprism]", "As": "4 Ce at 3.24 Å and 4 Y at 3.30 Å", "O": "2 Y at 2.25 Å and 2 Ce at 2.27 Å"}, "shortest_distances_of_other_pairs_Å": {"Ce–Ce": 3.82, "Y–Y": 3.82}, "lowest_mixture_of_other_formulas": [{"formula": "Y2O3", "space_group": "Ia-3", "share_of_atoms": 0.5, "formation_energy_eV_per_atom": -3.871, "structure_is_from": "the Materials Project"}, {"formula": "CeAsO", "space_group": "I4/mmm", "share_of_atoms": 0.3, "formation_energy_eV_per_atom": -2.491, "structure_is_from": "Alexandria"}, {"formula": "CeAs", "space_group": "Fm-3m", "share_of_atoms": 0.2, "formation_energy_eV_per_atom": -1.752, "structure_is_from": "the Materials Project"}], "energy_above_that_mixture_meV_per_atom": 55}, "notes_on_the_results": {"notes": ["With a gap as narrow as this crystal's, r²SCAN can put the wrong valley lowest, as it does in Ge.", "Through its 4 As and 4 O, Ce shares faces with 4 Ce and 1 Y, edges with 8 Y, and corners with 4 Ce and 4 Y. Through its 4 As and 4 O, Y shares faces with 1 Ce and 4 Y, edges with 8 Ce, and corners with 4 Ce and 4 Y.", "The formation energy is relative to fcc Ce, hcp Y (ferromagnetic in r²SCAN, unlike the real metal; the moments lower that metal by about 40 meV per Y atom), black As (not its usual form) and O₂ molecules.", "No lower state came from starting with parallel or opposed spins.", "The band gap is indirect, from Γ to a point near k = (0.26, 0.26, 0.01). The least direct gap lies at Γ. Here k is in the reciprocal axes of the conventional cell.", "In r²SCAN, a gap as narrow as this crystal's is often half the real one, or less."]}, "run_times": {"relaxation_and_ground_state": ["The learned potential PET-MAD, first guess at the structure, which DFT may not use (5 atoms): 14 s on 4 vCPUs (Intel Xeon).", "r²SCAN single point, 11 runs: from 8 s (5 atoms, 100 k-points, spin-polarised) to 49 s (10 atoms, 100 k-points, spin-polarised, light settings) on 4 vCPUs (Intel Xeon), summing to 3.5 min.", "r²SCAN relaxation (5 atoms, 243 k-points, 6 steps): 9 s on 4 vCPUs (Intel Xeon).", "r²SCAN single point with band energies, 3 runs (5 atoms, 243 k-points): from 12 s (bands at 3 k-points) to 30 s (bands at 128 k-points) on 4 vCPUs (Intel Xeon), summing to 55 s.", "Together these used 19 vCPU-minutes."]}}